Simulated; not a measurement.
{"formula": "ZnS", "space_group": "P6_3mc", "property": "point defect", "of": {"defect": "S on Zn's site", "site": ["Zn", "2b", "1/3", "2/3", 0.2499]}, "method": {"name": "DD-RSH-CAM supercell at one k-point, with the atoms relaxed from where r²SCAN left them after a search in PBEsol, and corrected for its size, with r²SCAN's changes of energy in a larger supercell of 112 atoms", "program": "VASP 6.6.1, with our DFT code for the band gap and the permittivities, and pydefect 0.10.1 for the correction", "known_error": "This sort of defect wasn't checked systematically, but donors' levels deeper than 0.1 eV were 0.4 eV from measured ones on average, and anion vacancies' 0.2 eV; those tests had no larger supercell and no relaxation in the hybrid."}, "notes": ["Only the nearest neighbours are listed, so longer bonds may be left out. An element's sites are numbered in the order in which the structure lists them.", "The remaining notes are on the crystal's structure and ground state.", "The gap in r²SCAN is typically 20 to 30% too narrow, by our tests."], "caution": "Some of these results are doubtful; see the notes after them.", "values": {"host_band_gap_eV": 4.12, "stable_charges": [2, 1, 0, -1, -2], "transition_levels": [{"charges": "+2/+1", "above_valence_band_eV": 0.66, "below_conduction_band_eV": 3.46}, {"charges": "+1/0", "above_valence_band_eV": 1.19, "below_conduction_band_eV": 2.94}, {"charges": "0/-1", "above_valence_band_eV": 2.53, "below_conduction_band_eV": 1.59}, {"charges": "-1/-2", "above_valence_band_eV": 2.85, "below_conduction_band_eV": 1.28}], "capture_of_a_carrier": {"charge_before": -1, "captures": "hole", "zero_phonon_line_eV": 2.53, "relaxation_energy_eV": 1.19, "mean_phonon_energy_meV": 24, "huang_rhys_factor": 50.3, "classical_barrier_to_nonradiative_capture_eV": 0.38, "emission_peak_if_radiative_eV": 1.34, "emission_width_at_300_K_eV": 0.6}}, "structure": {"cell": {"a": 3.809, "c": 12.466}, "sites": [["Zn", "2a", 0, 0, 0], ["Zn", "2b", "1/3", "2/3", 0.2499], ["S", "2a", 0, 0, 0.1871], ["S", "2b", "1/3", "2/3", 0.4375]], "relaxed_in": "r²SCAN", "starting_structure": "a measured one from the Crystallography Open Database"}, "ground_state": {"method": "r²SCAN", "program": "our DFT code", "energy_above_hull_meV_per_atom": 0, "magnetic_order": "none"}, "notes_on_the_results": {"notes": ["Charges from +4 to −2 were calculated, in a supercell of 56 atoms whose images lie 10.1 Å apart. There, at one mean-value k-point, away from Γ, VASP relaxed 56 defect structures with PBEsol, and then, with r²SCAN, the best at each charge that the defect held. A relaxation stops, often at its first step in the second functional, once it is predicted to gain under 4 meV more in the first or 8 meV in the second, and that gain is counted. One that runs out of steps may have up to 50 meV left. The size correction (after Kumagai and Oba) uses a static permittivity of 8.4 to 8.6 by axis. Each of two sites of Zn had its own search through the charges. The numbers here are for the site Zn2, on which the defect costs least in r²SCAN, to within 0.05 eV, at a charge of 0.", "VASP then relaxed the perfect cell and five of the defect's structures in DD-RSH-CAM, on the same lattice. The perfect cell's atoms moved by up to 0.01 Å, which gained 0.01 eV, and the defect's structures were given the same moves beforehand. The valence-band top is the perfect cell's highest level, moved by r²SCAN's step from its k-point to the true top, and the gap of 4.1 eV is DD-RSH-CAM's by our DFT code. DD-RSH-CAM's share of exact exchange falls from 100% at short range to 18% at long range, which is the inverse of the crystal's electronic permittivity, and is half way between at 0.4 Å.", "With r²SCAN, VASP also relaxed the states that are stable or nearly so in a larger supercell, of 112 atoms whose images lie 13.2 Å apart, and corrected them likewise. That changed their energies by −0.01 eV at +2, +0.02 eV at +1, −0.01 eV at 0, −0.04 eV at −1 and −0.04 eV at −2. DD-RSH-CAM wasn't run in that cell, and its energies at those charges are given the same changes.", "As the Fermi level rises through the gap, the defect's charge goes from +2 to +1, then 0, then −1, then −2. (+2/+1) lies 0.66 eV above the valence-band top and 3.46 eV below the conduction-band bottom. (+1/0) lies 1.19 eV above the valence-band top and 2.94 eV below the conduction-band bottom. (0/−1) lies 2.53 eV above the valence-band top and 1.59 eV below the conduction-band bottom. (−1/−2) lies 2.85 eV above the valence-band top and 1.28 eV below the conduction-band bottom.", "Counting from the valence-band top, the study from r²SCAN's energies, in HSE06's gap of 3.4 eV, has (+2/+1) at 0.17 eV; (+1/0) at 0.67 eV; (0/−1) at 1.96 eV; (−1/−2) at 2.34 eV. That puts (+2/+1) 3.24 eV, (+1/0) 2.74 eV, (0/−1) 1.45 eV and (−1/−2) 1.06 eV below HSE06's conduction-band bottom.", "At a charge of +2, it has 3 S at 2.09 Å, where Zn had 4 S at 2.34 Å (of which 1 S is now 2.85 Å away). At a charge of +1, with one unpaired electron and 84% of the atoms' spin on three S, it has 2 S at 2.07 Å, where Zn had 4 S at 2.34 Å (of which 2 S are now 2.70 to 2.84 Å away), and lies 0.4 Å off the site. At a charge of 0, it has 3 S at 2.27 to 2.33 Å, where Zn had 4 S at 2.34 Å (of which 1 S is now 3.15 Å away), and lies 0.8 Å off the site. At a charge of −1, with one unpaired electron and 60% of the atoms' spin on one S, it has 1 S at 2.08 Å, where Zn had 4 S at 2.34 Å (of which 3 S are now 2.55 to 3.21 Å away), and lies 1.1 Å off the site. At a charge of −2, it has 1 S at 2.09 Å and 1 Zn at 2.49 Å, where Zn had 4 S at 2.34 Å (of which 3 S are now 2.75 to 3.32 Å away), and lies 1.4 Å off the site, and one S atom has moved 0.8 Å away from the defect's site.", "The defect's own relaxation in DD-RSH-CAM gained 0.36 eV at +2, 0.24 eV at +1, 0.07 eV at 0, 0.07 eV at −1 and 0.09 eV at −2.", "At a charge of −1 the defect can capture a hole from the valence-band top, which frees 2.53 eV. The atoms then move, by 5.3 amu^½ Å in mass-weighted distance, and give 1.19 eV to phonons, so the emission peaks at 1.34 eV. Of that relaxation, 0.12 eV is the correction for the cell's size, mostly for the ions' polarisation beyond it. The motion and its forces are only those within the cell. By the forces that set off that motion, the phonons' mean energy is 24 meV, and so the Huang–Rhys factor is 50. That makes the band 0.39 eV wide at half its height in the cold, and 0.60 eV at 300 K. The two states' parabolas cross 0.38 eV up, which is the classical barrier to capture without light. Any error in DD-RSH-CAM's gap passes into these energies. Stiff modes rule the phonons' mean energy, so the Huang–Rhys factor is a lower bound. This hybrid's light wasn't checked against measurement.", "The levels on the other site are only for information, and are from r²SCAN's energies in the first supercell, counted from HSE06's valence-band top. On Zn1 it costs 0.06 eV more in mid-gap, and has (+2/+1) at 0.22 eV; (+1/0) at 0.81 eV; (0/−1) at 1.96 eV; (−1/−2) at 2.16 eV.", "Another form of this crystal is 1 meV per atom lower, so this one may be unstable to a distortion that this supercell can't hold."]}, "run_times": {"this_property": ["Our DFT code, r²SCAN DFPT permittivity and Born charges with their ground state (8 atoms, 147 k-points, further k-points of its own for the field's response): 12 s on 16 vCPUs (AMD EPYC).", "Our DFT code, RPA@r²SCAN dielectric matrix at one q-point with its ground state (8 atoms, 4 k-points, 653 empty bands, 150 eV screening cutoff): 5 s on 16 vCPUs (AMD EPYC).", "Our DFT code, DD-RSH-CAM single point (8 atoms, 72 k-points): 16 s on 16 vCPUs (AMD EPYC).", "Our DFT code, r²SCAN single point (8 atoms, 72 k-points): 7 s on 4 vCPUs (AMD EPYC).", "Our DFT code, HSE06 single point (8 atoms, 72 k-points): 16 s on 16 vCPUs (AMD EPYC).", "Our DFT code, r²SCAN single point with band energies (8 atoms, 192 k-points, bands at 4 k-points): 6 s on 4 vCPUs (AMD EPYC).", "Our DFT code, r²SCAN DFPT Γ-point phonons, permittivity and Born charges with their ground state (8 atoms, 147 k-points, further k-points of its own for the field's response): 23 s on 16 vCPUs (AMD EPYC).", "pydefect, finite-size charge corrections, 59 runs: 2 to 3 s each on 4 vCPUs, summing to 2.2 min.", "Its runs, timed or not, include those on the perfect crystal, and the semilocal search for the defect's structures."]}}